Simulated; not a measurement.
{"material": "amorphous SiO₂/largely crystalline HfO₂ with an oxide layer of 75% Y and 25% W", "family": "dipole layers between amorphous silica and largely crystalline hafnia", "design": {"dopant": "Y", "codopant": "W", "share": 25}, "added_cations_1e14_per_cm2": {"W": 1.81, "Y": 5.44}, "method": "Learned potentials made this structure. NEP89 quenched the two films, and PET-MAD relaxed them, and then, with every mass set to 25 u, melted the middle of the stack at 5000 K, held it at 3200 K for 4.5 ps, cooled it to 1400 K in 9 ps and then to 100 K, and relaxed it. r²SCAN at 500 eV (PAW, Γ point, dipole correction) then relaxed it for up to 12 steps, towards 0.12 eV/Å. Atoms tagged 0 stayed where the potentials put them, and those tagged 2 moved as one body. The undoped stacks' and crystalline oxides' values were calculated beforehand in the DFT code, with the same PAW files. A threshold shift is the vacuum step of a blank, which is the same stack with a layer of HfO₂, less this stack's.", "check_against_measurements": "This method missed its check: for six elements, differences between mean shifts were 0.32 V off, where 0.25 was allowed and predicting no change gives 0.44. That supports a large change's direction, and not its size. The other quantities are unchecked. No measured shift was compared for W. Measured with Y alone, in other stacks: −0.14 V for 0.1 nm of its oxide, and −0.22 V for 0.7 nm (Zheng et al., IEEE Transactions on Electron Devices, 2022).", "limits": "There is no silicon channel, gate metal or fixed charge, and the layer was put at the interface by hand. The potentials have no explicit long-range electrostatics. PET-MAD's energies favour large dipoles more than r²SCAN's do, so it probably exaggerates differences between layers. The slab's free faces can set its gap. The melt's height is fixed by an assumed volume for each oxide, which the added thickness mostly repeats.", "note": "This is one small glass. Its step scatters from glass to glass by 0.6 to 1.2 V, depending on the layer, so only the mean of many is a prediction. A state's shares are as the DFT code divides it among the atoms, and another division would give other shares.", "zero_of_the_shifts": "The blank only adds HfO₂ to HfO₂, which should shift nothing, yet its vacuum step lies 0.26 ± 0.05 V from that of the stack with no layer, for an unknown cause. So the zero of these shifts is unsure by about that much, and those from the blank were mostly more negative than the measured ones.", "threshold_shift_of_all_cells_V": {"mean": -0.401, "standard_error": 0.072, "cells": 128, "mean_from_the_stack_with_no_layer": -0.137}, "r2SCAN": {"vacuum_step_hafnia_less_silica_eV": -1.329, "slab_gap_eV": 3.711, "highest_filled_state_shares": {"O": 0.94, "Si": 0.01, "Hf": 0.04, "Y": 0.01, "W": 0.0}, "lowest_empty_state_shares": {"O": 0.4, "Si": 0.0, "Hf": 0.04, "Y": 0.03, "W": 0.53}, "threshold_shift_V": -0.366, "largest_force_left_eV_per_angstrom": 0.11, "dopants": {"W": {"effective_coordination_number": 4.17, "oxygen_bond_angstrom": 1.81, "share_of_its_oxygens_on_Si": 0.1, "share_of_its_oxygens_on_Hf": 0.5}, "Y": {"effective_coordination_number": 5.32, "oxygen_bond_angstrom": 2.261, "share_of_its_oxygens_on_Si": 0.43, "share_of_its_oxygens_on_Hf": 0.46}}, "Si_O_Si_bridges": 43, "oxygens_on_one_Si": 10, "O_O_bonds": 0}, "structure_from_the_learned_potentials": {"cell_angstrom": [10.5, 10.5, 30.0], "elements": "O O O O O Si Si O O O O O O O Si O O Si O O O Si Si Si Si O O Si O O O Si O Si O O O O O O O Si O O O Si O Si O O Si Si O O Si O Si O O Si Si O O O Si O Si O O Si O Si O O O O Hf Hf O Hf Hf O O O O O O O O Hf O O Hf Hf O Hf O Hf Hf O O O Hf O Hf Hf O Hf O Hf O O O O Hf O Hf Hf O Hf O Hf O Hf O O O O O O O O O O O O O O O Hf Hf Hf O O O Y O O Y O O W O O O Y Y O Y O O Y O W O O O", "tags": "00010000110000011110000101110100111110010010011010111110110100111001111021121221221111122221212221111121122211212212122211121112221211222121211211111111111111111111111", "positions_angstrom": [[8.595, 2.858, 5.5], [7.49, 2.323, 7.81], [4.572, 2.184, 8.094], [6.951, 8.248, 13.656], [8.938, 7.068, 8.751], [7.246, 3.088, 6.401], [4.482, 1.883, 6.505], [7.182, 4.684, 6.683], [7.459, 3.316, 12.036], [5.222, 10.422, 9.466], [0.291, 10.341, 8.164], [3.583, 8.041, 6.048], [9.866, 8.601, 6.458], [5.073, 6.066, 6.612], [10.054, 2.414, 6.102], [9.958, 4.498, 11.875], [2.034, 5.313, 12.353], [4.662, 1.483, 9.538], [3.124, 0.958, 9.851], [5.875, 2.416, 5.821], [7.478, 7.368, 6.649], [3.532, 6.531, 6.652], [8.811, 2.454, 8.732], [2.891, 9.526, 12.548], [6.568, 6.095, 7.186], [8.733, 3.684, 9.73], [2.799, 0.629, 12.64], [0.949, 7.313, 16.128], [2.935, 6.519, 8.172], [3.455, 4.855, 10.163], [10.207, 0.818, 5.764], [3.209, 9.513, 6.635], [2.316, 2.908, 11.551], [10.484, 8.652, 11.837], [1.343, 8.999, 12.604], [2.137, 2.685, 14.122], [8.972, 1.133, 9.707], [2.65, 5.409, 5.838], [6.499, 6.269, 8.807], [5.443, 2.369, 10.633], [4.184, 0.282, 6.26], [2.167, 3.931, 6.379], [0.994, 5.611, 9.939], [8.343, 9.506, 8.277], [10.048, 2.59, 7.712], [7.67, 6.83, 9.819], [10.146, 7.741, 15.324], [9.527, 10.202, 9.174], [7.824, 5.718, 10.97], [0.786, 3.398, 5.676], [3.158, 4.27, 11.649], [1.785, 1.905, 12.764], [10.196, 9.346, 10.386], [3.382, 9.057, 11.014], [0.625, 5.607, 11.53], [2.064, 4.099, 8.013], [3.651, 9.906, 9.661], [3.899, 9.084, 13.737], [1.741, 9.798, 6.04], [8.493, 4.297, 11.193], [8.673, 8.107, 7.482], [3.147, 9.31, 8.238], [10.432, 7.036, 11.799], [6.945, 10.33, 12.174], [7.541, 8.84, 12.263], [3.262, 2.797, 5.974], [2.335, 5.307, 9.084], [7.401, 8.115, 10.795], [5.753, 1.903, 13.351], [5.754, 2.922, 12.145], [9.15, 9.156, 12.636], [0.245, 10.005, 6.574], [3.725, 2.759, 24.434], [4.912, 2.755, 20.803], [1.05, 3.476, 17.156], [1.283, 2.758, 24.494], [8.81, 0.963, 20.338], [2.432, 4.508, 24.069], [8.933, 8.008, 22.48], [0.688, 9.574, 18.784], [10.344, 6.257, 22.97], [8.973, 9.763, 24.43], [4.56, 6.299, 20.698], [2.592, 2.469, 19.834], [1.737, 7.696, 19.853], [7.072, 7.954, 18.819], [2.527, 10.07, 19.621], [8.973, 2.762, 24.433], [6.531, 2.76, 24.487], [2.432, 1.008, 24.068], [6.212, 1.01, 22.669], [5.216, 9.663, 16.339], [7.678, 4.509, 24.061], [3.622, 4.321, 20.314], [1.283, 9.756, 24.493], [10.346, 2.76, 22.964], [8.935, 1.016, 22.476], [0.797, 2.953, 19.146], [3.877, 0.932, 20.293], [7.377, 6.322, 20.699], [1.805, 4.85, 19.69], [9.821, 4.481, 18.759], [2.432, 8.007, 24.07], [6.303, 3.3, 16.474], [0.526, 6.324, 19.151], [5.094, 6.26, 22.96], [6.208, 4.51, 22.67], [7.679, 8.009, 24.062], [5.071, 0.81, 18.728], [8.83, 0.54, 16.551], [3.685, 1.01, 22.482], [9.812, 8.004, 18.812], [6.532, 6.26, 24.486], [3.725, 9.762, 24.44], [8.486, 8.112, 20.376], [3.684, 8.014, 22.483], [3.569, 8.22, 20.298], [7.682, 1.01, 24.06], [0.96, 1.009, 22.678], [10.348, 9.757, 22.963], [9.94, 6.197, 20.824], [8.509, 4.539, 20.4], [10.44, 1.103, 19.061], [5.094, 2.76, 22.961], [4.656, 4.582, 18.681], [10.119, 9.7, 20.767], [10.163, 2.926, 20.863], [0.958, 4.51, 22.683], [1.285, 6.257, 24.501], [3.728, 6.26, 24.437], [7.559, 9.905, 20.336], [6.533, 9.76, 24.488], [0.011, 10.222, 17.003], [4.809, 9.706, 20.903], [8.93, 4.516, 22.477], [3.681, 4.514, 22.48], [8.973, 6.259, 24.441], [7.678, 2.648, 20.353], [0.96, 8.004, 22.681], [6.322, 9.71, 18.092], [5.094, 9.761, 22.964], [5.988, 6.271, 19.094], [4.513, 8.001, 18.543], [6.21, 8.011, 22.671], [0.228, 1.492, 12.62], [8.061, 7.468, 15.467], [1.744, 8.328, 17.18], [7.204, 4.709, 18.839], [5.774, 10.374, 14.187], [5.826, 6.496, 16.774], [0.499, 6.024, 17.102], [9.744, 4.297, 16.623], [8.069, 0.682, 14.705], [7.658, 0.878, 18.201], [8.358, 5.458, 16.551], [2.084, 4.364, 15.299], [3.843, 8.004, 16.328], [4.262, 4.773, 15.269], [6.234, 2.742, 18.661], [2.232, 6.708, 15.316], [10.363, 4.501, 14.981], [8.635, 1.206, 12.759], [9.01, 2.677, 16.634], [5.935, 4.9, 15.798], [7.762, 9.298, 16.651], [6.878, 5.347, 14.391], [4.638, 4.123, 12.344]]}, "structure_after_r2SCAN": {"cell_angstrom": [10.5, 10.5, 30.0], "elements": "O O O O O Si Si O O O O O O O Si O O Si O O O Si Si Si Si O O Si O O O Si O Si O O O O O O O Si O O O Si O Si O O Si Si O O Si O Si O O Si Si O O O Si O Si O O Si O Si O O O O Hf Hf O Hf Hf O O O O O O O O Hf O O Hf Hf O Hf O Hf Hf O O O Hf O Hf Hf O Hf O Hf O O O O Hf O Hf Hf O Hf O Hf O Hf O O O O O O O O O O O O O O O Hf Hf Hf O O O Y O O Y O O W O O O Y Y O Y O O Y O W O O O", "tags": "00010000110000011110000101110100111110010010011010111110110100111001111021121221221111122221212221111121122211212212122211121112221211222121211211111111111111111111111", "positions_angstrom": [[8.595, 2.858, 5.5], [7.49, 2.323, 7.81], [4.572, 2.184, 8.094], [6.84, 8.419, 13.632], [8.938, 7.068, 8.751], [7.246, 3.088, 6.401], [4.482, 1.883, 6.505], [7.182, 4.684, 6.683], [7.435, 3.316, 11.966], [5.208, 10.423, 9.478], [0.291, 10.341, 8.164], [3.583, 8.041, 6.048], [9.866, 8.601, 6.458], [5.073, 6.066, 6.612], [10.054, 2.414, 6.102], [9.951, 4.478, 11.81], [1.982, 5.285, 12.342], [4.654, 1.487, 9.535], [3.114, 0.966, 9.837], [5.875, 2.416, 5.821], [7.478, 7.368, 6.649], [3.532, 6.531, 6.652], [8.811, 2.454, 8.732], [2.816, 9.542, 12.494], [6.568, 6.095, 7.186], [8.713, 3.7, 9.7], [2.799, 0.644, 12.644], [0.57, 7.631, 15.724], [2.935, 6.519, 8.172], [3.46, 4.92, 10.154], [10.207, 0.818, 5.764], [3.209, 9.513, 6.635], [2.4, 2.914, 11.476], [10.416, 8.655, 11.825], [1.261, 9.056, 12.582], [1.854, 2.728, 13.998], [8.962, 1.133, 9.712], [2.65, 5.409, 5.838], [6.499, 6.269, 8.807], [5.444, 2.41, 10.576], [4.184, 0.282, 6.26], [2.167, 3.931, 6.379], [0.985, 5.625, 9.915], [8.343, 9.506, 8.277], [10.048, 2.59, 7.712], [7.655, 6.85, 9.812], [9.746, 8.086, 14.99], [9.527, 10.202, 9.174], [7.843, 5.75, 10.962], [0.786, 3.398, 5.676], [3.17, 4.304, 11.616], [1.757, 1.906, 12.624], [10.187, 9.32, 10.352], [3.306, 9.06, 10.978], [0.586, 5.614, 11.491], [2.064, 4.099, 8.013], [3.635, 9.916, 9.651], [3.793, 9.024, 13.662], [1.741, 9.798, 6.04], [8.47, 4.317, 11.164], [8.673, 8.107, 7.482], [3.147, 9.31, 8.238], [10.406, 7.04, 11.787], [6.877, 10.403, 12.037], [7.442, 8.91, 12.208], [3.262, 2.797, 5.974], [2.335, 5.307, 9.084], [7.322, 8.125, 10.769], [5.558, 1.996, 13.287], [5.728, 2.984, 12.085], [9.058, 9.216, 12.529], [0.245, 10.005, 6.574], [3.086, 3.154, 23.936], [4.331, 3.161, 20.318], [0.605, 3.841, 16.74], [0.644, 3.153, 23.996], [8.212, 1.374, 19.799], [1.793, 4.902, 23.571], [8.294, 8.402, 21.982], [0.204, 9.913, 18.302], [9.705, 6.652, 22.472], [8.334, 10.158, 23.932], [3.995, 6.678, 20.231], [2.043, 2.857, 19.332], [1.163, 8.11, 19.453], [6.695, 8.281, 18.084], [2.004, 10.455, 19.113], [8.334, 3.157, 23.935], [5.892, 3.155, 23.989], [1.792, 1.402, 23.57], [5.573, 1.405, 22.171], [4.679, 10.047, 16.076], [7.039, 4.904, 23.563], [3.077, 4.729, 19.827], [0.644, 10.151, 23.995], [9.707, 3.154, 22.466], [8.296, 1.411, 21.978], [0.25, 3.331, 18.688], [3.309, 1.33, 19.81], [6.778, 6.773, 20.167], [1.236, 5.222, 19.299], [9.301, 4.883, 18.306], [1.793, 8.401, 23.572], [5.86, 3.603, 16.052], [0.018, 6.7, 18.723], [4.455, 6.655, 22.462], [5.569, 4.905, 22.172], [7.04, 8.404, 23.564], [4.551, 1.236, 18.298], [8.519, 1.068, 16.246], [3.046, 1.405, 21.984], [9.29, 8.351, 18.243], [5.893, 6.655, 23.988], [3.086, 10.157, 23.942], [7.954, 8.479, 19.832], [3.044, 8.408, 21.985], [3.028, 8.597, 19.817], [7.042, 1.405, 23.562], [0.321, 1.404, 22.18], [9.708, 10.152, 22.465], [9.336, 6.623, 20.33], [7.933, 4.935, 19.893], [9.834, 1.5, 18.483], [4.455, 3.154, 22.463], [4.104, 5.014, 18.187], [9.511, 10.093, 20.233], [9.561, 3.267, 20.364], [0.319, 4.905, 22.185], [0.646, 6.652, 24.003], [3.089, 6.655, 23.939], [6.957, 10.229, 19.773], [5.894, 10.155, 23.99], [-0.404, 10.51, 16.517], [4.237, 10.098, 20.414], [8.291, 4.91, 21.98], [3.042, 4.908, 21.982], [8.334, 6.654, 23.943], [7.086, 3.072, 19.924], [0.321, 8.399, 22.183], [5.829, 10.173, 17.729], [4.455, 10.155, 22.466], [5.442, 6.687, 18.566], [4.071, 8.326, 18.14], [5.571, 8.406, 22.173], [0.268, 1.443, 12.242], [7.743, 7.968, 15.648], [1.34, 8.619, 16.799], [6.675, 5.113, 18.333], [5.785, 10.555, 14.137], [5.423, 6.845, 16.235], [0.057, 6.356, 16.698], [9.354, 4.723, 16.153], [8.062, 1.111, 14.347], [7.18, 1.365, 17.858], [7.892, 5.783, 16.083], [1.752, 4.605, 14.865], [3.494, 8.267, 15.808], [3.881, 5.1, 14.801], [5.673, 3.16, 18.214], [1.807, 6.973, 14.918], [10.022, 4.87, 14.529], [8.686, 1.209, 12.39], [8.583, 3.129, 16.233], [5.58, 5.195, 15.294], [7.164, 10.027, 16.14], [6.492, 5.37, 13.852], [4.656, 4.215, 12.25]]}, "run_times": ["melt and quench of 2 cells with the learned potential PET-MAD, 64 runs (167 atoms): 2,083 to 6,681 s each on 4 vCPUs (AMD EPYC, Intel Xeon).", "r²SCAN relaxation, 128 runs (167 atoms): 107 to 625 s each on 16 vCPUs (AMD EPYC, Intel Xeon).", "HSE06 single point, 4 runs (167 atoms): 434 to 575 s each on 16 vCPUs (AMD EPYC)."]}